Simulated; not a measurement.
{"property": "how strain changes a hop's barrier", "host": "zinc-blende BN", "formula": "BN", "defect": "Si on a site of B paired with a vacancy of B", "symbol": "Si_B–v_B", "method": "Plane-wave PAW DFT, in a supercell of 256 sites with one k-point away from Γ, Gaussian smearing of 0.01 eV and no symmetry, at 0 K and without vibrations, dispersion or spin–orbit coupling. The starts are the lowest form and the highest saddle of the lowest path for long-range travel that a search with elastic bands had found in r²SCAN, without strain and with an older build. That path keeps the vacancy within 3.7 Å of the guest. r²SCAN relaxed the atoms to 0.005 eV/Å without strain, and to 0.01 at each strain of the series. The saddle, to twice those forces, came from a minimum-mode search that tested its curvature and order once but not its ends, and was mostly followed by relaxations across that mode and our own Newton steps along it. HSE06 and PBEsol each moved the atoms again, without strain. Each method has its own lattice and elastic constants, and its cutoff's middle is 570 eV in r²SCAN, 510 eV in HSE06 and 510 eV in PBEsol. Each relaxed cell was searched for lower electronic states. A strained one starts from the unstrained structure and magnetic order, so another form may come lower under strain. Dipoles come from the stress less the perfect supercell's, averaged over the defect's own symmetry. Charged formation energies have Kumagai and Oba's correction, with r²SCAN's static permittivity and its slope in the strain. Their dipoles take the band edge's own slope, in place of the program's estimated offset. A barrier is a plain difference of energies.", "known_error": "This kind missed its check against measurements. The main methods missed five measured migration volumes, all small, by 93% of their mean size on average. Only one was in a host with a gap, germanium, where r²SCAN has the right sign but over twice the size. No saddle's anisotropy was checked. A migration volume can depend on the supercell's size, mostly in oxides and Ge. In r²SCAN a larger supercell changed 13 of 77 migration volumes by over 10% and 0.5 Å³, with a median of 19% among those. Ten of them were among the 32 in oxides, and two among the five in Ge.", "definitions": "Strain and stress are positive in tension. The conventional cell's a lies along x and its b in the plane of x and y, and tensors are listed as xx, yy, zz, yz, xz and xy. The elastic dipole is minus the formation energy's slope in the strain, with the atoms' chemical potentials fixed. The relaxation volume is that energy's slope in the pressure, where 1 Å³ is 6.24 meV/GPa. It's the crystal's change of volume at a fixed number of sites. An atom's listed neighbours are only its nearest, and may leave out bonds that are over about a tenth longer. So these volumes and the series leave out the new site that a vacancy's atom may take elsewhere, which its formation volume and enthalpy would include. A charged defect's values depend on where its electrons go, and have the Fermi level tied to the valence band's top unless they name the conduction band. Where a strain splits either edge, dipoles and slopes take its mean. The barrier is the saddle's energy over the lowest form's, which needn't lie beside it, and leaves out the defect's formation. The migration dipole is the saddle's less the mean over the lowest form's orientations, and a positive migration volume means that pressure raises the barrier. Under biaxial strain the crystal is a film on the named plane with a free face, and under uniaxial stress a bar along the named direction with free sides, both by linear elasticity. Planes or directions that are alike in r²SCAN are listed apart where another method tells them apart. They may be alike only by chance. Otherwise that method's state has less symmetry, or a slight distortion was averaged away in r²SCAN, and then which of them is singled out is arbitrary. Slopes are for the printed orientation under each equivalent plane or direction. The series takes at each sign the one that lowers the energy most, as if the defect could turn, and does so for the form and the saddle separately, so it gives the easiest copy of this hop, which needn't be enough for long-range travel. The barrier's slopes hold only while a strain splits the lowest form's orientations by less than kT.", "notes": ["This charge needn't be the stable one at a given Fermi level."], "host_crystal": {"space_group": "F-43m", "a_b_c_Å": {"r²SCAN": [3.61, 3.61, 3.61], "HSE06": [3.596, 3.596, 3.596], "PBEsol": [3.606, 3.606, 3.606]}, "volume_per_atom_Å3": {"r²SCAN": 5.88, "HSE06": 5.81, "PBEsol": 5.86}, "bulk_modulus_GPa": {"r²SCAN": 390, "HSE06": 404, "PBEsol": 386}, "elastic_constants_in_r²SCAN_GPa": {"C11": 823, "C12": 174, "C44": 467}, "band_gap_eV": {"r²SCAN": 5.0, "HSE06": 5.8, "PBEsol": 4.29}, "gap_under_pressure_meV_per_GPa": {"r²SCAN": 3.3, "HSE06": 3.3, "PBEsol": 2.7}}, "lowest_form": {"charge": -2, "net_spin_μB": 0, "structure_in_r²SCAN": {"point_group_within_0.04_Å": "m", "in_words": "One Si has 4 N at 1.60 to 1.74 Å, and lies on a site of B, which in the perfect crystal has 4 neighbours at a mean 1.56 Å. A site of B, which in the perfect crystal has 4 neighbours at a mean 1.56 Å, is empty, with 4 N at 1.67 to 1.71 Å from its middle.", "nearest_atoms_Å": ["Si -0.86 -0.86 -0.01", "N -0.03 -0.03 -1.09", "N 0.03 -1.91 0.98", "N -1.91 0.03 0.98", "N 1.84 1.84 -0.98", "N 1.84 -0.13 1.00", "N -0.13 1.84 1.00", "N -1.90 -1.90 -0.94"]}, "Bader_charges_and_volumes_in_r²SCAN": "Si +3.22 e and 2.7 Å³; the perfect host's B +2.26 e and 1.5 Å³; the perfect host's N -2.26 e and 10.3 Å³", "elastic_dipole_eV": {"r²SCAN": [20.7, 20.7, 25.7, -2.1, -2.1, -2.9], "HSE06": [21.2, 21.2, 26.4, -2.2, -2.2, -3.1], "PBEsol": [19.7, 19.7, 24.8, -2.2, -2.2, -3.0]}, "relaxation_volume_Å3": {"r²SCAN": 9.2, "HSE06": 9.1, "PBEsol": 8.9}, "relaxation_volume_with_the_Fermi_level_at_the_conduction_band_Å3": {"r²SCAN": 8.1, "HSE06": 8.0, "PBEsol": 8.0}}, "saddle": {"charge": -2, "net_spin_μB": 0, "structure_in_r²SCAN": {"point_group_within_0.04_Å": "1", "in_words": "One Si has 4 N at 1.64 to 1.73 Å, and lies on a site of B, which in the perfect crystal has 4 neighbours at a mean 1.56 Å. One B lies between the sites, with 1 N at 1.37 Å. A site of B, which in the perfect crystal has 4 neighbours at a mean 1.56 Å, is empty, with 4 N at 1.64 to 1.70 Å from its middle. A site of B, which in the perfect crystal has 4 neighbours at a mean 1.56 Å, is empty, with 4 N at 1.62 to 1.71 Å from its middle.", "nearest_atoms_Å": ["Si -2.01 -0.68 0.07", "B 0.75 0.35 -0.22", "N 0.64 0.18 1.14", "N -1.08 0.16 -1.00", "N 2.39 0.27 -0.88", "N 0.74 1.92 -0.88", "N 0.54 -1.65 -0.91", "N -1.09 -1.69 1.05", "N -3.04 0.24 1.04", "N 2.51 -1.71 1.06", "N -1.26 2.04 1.07", "N -3.03 -1.69 -0.88"]}, "Bader_charges_and_volumes_in_r²SCAN": "Si +3.22 e and 2.7 Å³; B +2.13 e and 2.1 Å³", "elastic_dipole_eV": {"r²SCAN": [19.1, 18.0, 36.6, 1.3, 0.0, -0.1], "HSE06": [19.0, 18.2, 37.1, 1.1, -0.3, -0.2], "PBEsol": [17.8, 16.6, 34.9, 0.6, -0.8, -0.3]}, "relaxation_volume_Å3": {"r²SCAN": 10.1, "HSE06": 9.8, "PBEsol": 9.6}, "relaxation_volume_with_the_Fermi_level_at_the_conduction_band_Å3": {"r²SCAN": 9.0, "HSE06": 8.8, "PBEsol": 8.7}}, "hop": {"largest_moves_between_its_ends": "B by (-1.7, 1.8, 0.0) Å", "barrier_eV": {"r²SCAN": 3.82, "HSE06": 3.88, "PBEsol": 3.6}, "migration_dipole_eV": {"r²SCAN": [-3.3, -4.4, 14.3, 1.3, 0.0, -0.1], "HSE06": [-3.9, -4.7, 14.2, 1.1, -0.3, -0.2], "PBEsol": [-3.5, -4.8, 13.6, 0.6, -0.8, -0.3]}, "migration_volume_Å3": {"r²SCAN": 0.9, "HSE06": 0.7, "PBEsol": 0.7}, "slopes_of_the_barrier": {"meV_per_%_of_biaxial_strain": {"(0 0 1)": {"r²SCAN": 137, "HSE06": 149, "PBEsol": 145}, "(0 1 0)": {"r²SCAN": -129, "HSE06": -124, "PBEsol": -122}, "(1 0 0)": {"r²SCAN": -113, "HSE06": -112, "PBEsol": -104}}, "meV_per_%_of_strain_under_uniaxial_stress": {"[1 1 0]": {"r²SCAN": 69, "HSE06": 77, "PBEsol": 77}, "[1 -1 0]": {"r²SCAN": 68, "HSE06": 74, "PBEsol": 70}, "[1 0 -1]": {"r²SCAN": -65, "HSE06": -65, "PBEsol": -69}, "[0 1 1]": {"r²SCAN": -70, "HSE06": -67, "PBEsol": -59}, "[0 1 -1]": {"r²SCAN": -43, "HSE06": -45, "PBEsol": -47}, "[1 0 1]": {"r²SCAN": -65, "HSE06": -60, "PBEsol": -54}}}, "classical_rates_with_an_assumed_prefactor_of_1e13_per_s": {"at_400_°C": {"log10_of_hops_per_s": {"r²SCAN": -15.6, "HSE06": -16.0, "PBEsol": -14.0}, "factor_at_1_GPa_of_pressure": {"r²SCAN": 0.91, "HSE06": 0.92, "PBEsol": 0.92}, "range_of_the_methods_in_decades": 2.1}}}, "agreement_of_the_methods": "Each of the defect's volumes and slopes has 3 methods. Of the 14 that aren't close to zero, they agree on every sign, and their range is a median 7% of the largest size.", "series_in_r²SCAN": {"hydrostatic_pressure": {"volume_change_%": [-1.5, 0.0, 1.5], "pressure_GPa": [6.04, 0.0, -5.69], "lowest_form": {"mean_distance_from_Si_to_its_4_nearest_N_Å": [1.677, 1.684, 1.69], "mean_distance_from_an_empty_site_of_B_to_its_neighbours_Å": [1.681, 1.697, 1.713]}, "saddle": {"mean_distance_from_Si_to_its_4_nearest_N_Å": [1.679, 1.685, 1.692], "mean_distance_from_an_empty_site_of_B_to_its_neighbours_less_any_that_has_left_its_site_Å": [1.647, 1.661, 1.675]}, "barrier_eV": [3.856, 3.824, 3.789]}, "biaxial_strain_on_(0 0 1)_unless_another_is_named": {"strain_%": [-2.0, -1.0, 0.0, 1.0, 2.0], "stress_GPa": [-19.91, -9.59, 0.0, 8.9, 17.17], "volume_change_per_unit_strain": 1.58, "lowest_form": {"plane": ["(0 0 1)", "(0 0 1)", null, "(0 1 0)", "(0 1 0)"], "mean_distance_from_Si_to_its_4_nearest_N_Å": [1.673, 1.678, 1.684, 1.691, 1.699], "mean_distance_from_an_empty_site_of_B_to_its_neighbours_Å": [1.667, 1.682, 1.697, 1.715, 1.732]}, "saddle": {"plane": ["(0 0 1)", "(0 0 1)", null, "(0 1 0)", "(0 1 0)"], "mean_distance_from_Si_to_its_4_nearest_N_Å": [1.673, 1.679, 1.685, 1.692, 1.699], "mean_distance_from_an_empty_site_of_B_to_its_neighbours_less_any_that_has_left_its_site_Å": [1.634, 1.647, 1.661, 1.675, 1.69]}, "barrier_eV": [3.633, 3.731, 3.824, 3.711, 3.579]}, "uniaxial_stress_along_[1 1 0]_unless_another_is_named": {"strain_%": [-1.0, 0.0, 1.0], "stress_GPa": [-9.6, 0.0, 8.99], "volume_change_per_unit_strain": 0.79, "lowest_form": {"direction": ["[1 1 0]", null, "[1 0 -1]"], "mean_distance_from_Si_to_its_4_nearest_N_Å": [1.682, 1.684, 1.688], "mean_distance_from_an_empty_site_of_B_to_its_neighbours_Å": [1.69, 1.697, 1.706]}, "saddle": {"direction": ["[1 1 0]", null, "[0 1 1]"], "mean_distance_from_Si_to_its_4_nearest_N_Å": [1.683, 1.685, 1.689], "mean_distance_from_an_empty_site_of_B_to_its_neighbours_less_any_that_has_left_its_site_Å": [1.654, 1.661, 1.669]}, "barrier_eV": [3.806, 3.824, 3.782]}}, "run_times": ["r²SCAN relaxation and search for lower states of the perfect supercell, in the DFT code (256 atoms): 100 s on 8 vCPUs (AMD EPYC).", "r²SCAN relaxation and search for lower states, in the DFT code (255 atoms): 134 s on 8 vCPUs (AMD EPYC).", "r²SCAN relaxations and searches for lower states under strain of the perfect supercell, in the DFT code, 6 runs (256 atoms): 153 to 380 s each on 8 vCPUs (AMD EPYC).", "r²SCAN relaxations and searches for lower states under strain, in the DFT code (255 atoms): 932 s on 8 vCPUs (AMD EPYC).", "r²SCAN saddle search and search for lower states, in the DFT code (255 atoms): 853 s on 8 vCPUs (Intel Xeon).", "r²SCAN saddle searches and searches for lower states under strain, in the DFT code (255 atoms): 1,881 s on 8 vCPUs (Intel Xeon).", "HSE06 relaxation and search for lower states of the perfect supercell, in the DFT code (256 atoms): 29 s on one H200.", "HSE06 relaxation and search for lower states, in the DFT code (255 atoms): 28 s on one H200.", "HSE06 saddle search and search for lower states, in the DFT code (255 atoms): 32 s on one H200.", "PBEsol relaxation and search for lower states of the perfect supercell, in the DFT code (256 atoms): 63 s on 8 vCPUs (AMD EPYC).", "PBEsol relaxation and search for lower states, in the DFT code (255 atoms): 124 s on 8 vCPUs (Intel Xeon).", "PBEsol saddle search and search for lower states, in the DFT code (255 atoms): 76 s on 8 vCPUs (AMD EPYC)."]}